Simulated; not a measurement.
{"formula": "CeSi", "space_group": "Pnma", "property": "relaxed structure and ground state", "method": {"name": "LDA", "program": "dft", "in_general": "The crystal is relaxed with density functional theory in a plane-wave PAW code, using LDA, the local density approximation, with spin. DFT starts from a learned potential's guess (PET-MAD or PET-OMat) where that lies near the starting structure, and from the starting structure too where the guess goes far. A few collinear magnetic orders are tried wherever a moment survives, and the relaxation keeps the starting symmetry unless such an order lowers it. All this is at 0 K, for perfectly ordered crystals, without zero-point energy, spin–orbit coupling, a Hubbard U or long-range dispersion forces.", "caveats": ["Its PAW files were made for PBE, and in tests two programs' LDA formation energies typically differed by 0.01 eV per atom, and by 0.02 in oxides."]}, "notes": ["Ce's 4f electrons are in the valence. Functionals often place such levels poorly, and we haven't tested LDA on them."], "caution": "Some of these results are doubtful; see the notes after them.", "values": {"volume_Å3_per_atom": 21.77, "density_g_per_cm3": 6.42, "formation_energy_eV_per_atom": -0.584, "band_gap_eV": 0.0, "magnetic_order": "ferromagnetic", "net_spin_moment_μB_per_formula_unit": 0.29, "largest_atomic_spin_moment_μB": 0.25}, "structure": {"cell": {"a": 8.116, "b": 3.795, "c": 5.655}, "sites": [["Ce", "4c", 0.1851, 0.25, 0.1167], ["Si", "4c", 0.0332, 0.25, 0.6258]], "relaxed_in": "LDA", "starting_structure": "a measured one from the Crystallography Open Database", "before_relaxation": {"space_group": "Pnma", "cell": {"a": 8.3, "b": 3.955, "c": 5.952}, "sites": [["Ce", "4c", 0.1794, 0.25, 0.113], ["Si", "4c", 0.0336, 0.25, 0.6205]]}}, "measured": ["Measured at an unlisted temperature: a = 8.300 Å, b = 3.955 Å and c = 5.952 Å (Schobinger-Papamantellos and Buschow, Journal of Magnetism and Magnetic Materials 130, 242, 1994; COD 1528027). The relaxed volume is 10.8% smaller. In the measured cell, the relaxed fractional coordinates put every atom within 0.06 Å of its measured place."], "notes_on_the_results": {"notes": ["Relaxed CeSi: space group Pnma, 8 atoms in the primitive cell, 21.77 Å³ per atom, 6.42 g/cm³", "Neighbours: Ce has 7 Si at 2.97 to 3.14 Å and 8 Ce (4 at 3.56 and 4 at 3.79 Å). Si has 2 Si at 2.43 Å (103° apart) and 7 Ce at 2.97 to 3.14 Å.", "Formation energy: −0.584 eV per atom, from fcc Ce (space group Fm-3m) and Si (space group Fd-3m).", "Magnetism: undecided, since the lowest states are too close to rank with confidence. The results here are for one of them, which is ferromagnetic, with a net moment of 0.29 μB per formula unit (μ₀M = 0.077 T). The moments within atomic spheres, whose radii are about 0.4 of each atom's shortest bond and so grow with it, are Ce 0.25 μB. DFT often gives a metal weak moments that the real one lacks, so these may not be real.", "This is the lowest state found from 14 collinear starts. On the structure relaxed from parallel spins, rougher runs with fewer k-points give the states these energies in meV per Ce: parallel, 0; no moments, +0.2. With the full k-points, and relaxed only where that promised a gain, the best other state lies 0.1 meV per Ce higher.", "Band gap (LDA): none, so it is a metal. The density of states at the Fermi level, averaged over about 0.1 eV, is 2.56 per eV per atom. Its spin polarisation is 33%, in favour of the majority spin."]}, "run_times": {"this_calculation": ["LDA single point, 14 runs (8 atoms): from 5 s (200 k-points, light settings) to 3.4 min (200 k-points, spin-polarised, light settings) on 4 vCPUs, summing to 11 min.", "LDA single point, 11 runs (spin-polarised, light settings): from 13 s (16 atoms, 120 k-points) to 69 s (8 atoms, 200 k-points) on 16 vCPUs, summing to 6.8 min.", "LDA relaxation (8 atoms, 240 k-points, spin-polarised, 8 steps): 62 s on 16 vCPUs (Intel Xeon).", "LDA single point with band energies (8 atoms, 540 k-points, bands at 240 k-points, spin-polarised): 43 s on 16 vCPUs (Intel Xeon).", "Together these used 3.0 vCPU-hours."]}}